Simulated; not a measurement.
{"formula": "Ba2CeSnS6", "space_group": "P2_1/c", "property": "Mössbauer parameters", "of": {"nucleus": "119Sn"}, "method": {"name": "r²SCAN+rVV10", "program": "dft", "known_error": "In our tests its isomer shifts missed 27 measured ones by 0.12 mm/s on average, and its splittings were typically a quarter off, and too large for tin(II)."}, "notes": ["The parameters are for atoms at rest. Velocities are for the γ ray of 23.87 keV. The splitting has the sign of eQVzz, for the excited level's tabulated quadrupole moment Q of −132 mb (Stone, IAEA, INDC(NDS)-0833, 2021).", "The isomer shift is against CaSnO₃ or SnO₂, from the density at the nucleus by a straight line that is fitted to the measured shifts of 27 sites. How well it ranks similar crystals hasn't been tested.", "Spin–orbit coupling is left out, which can move the gradients at and beside Ce and Sn. In our tests it moved some heavy elements' by next to nothing, and Bi's in Bi₂Se₃ by over half.", "The remaining notes are on the crystal's structure and ground state.", "r²SCAN leaves the 4f electron of trivalent Ce at the Fermi level, which can make an insulator a metal. A partly filled 4f shell has several states in r²SCAN, and a calculation can end in one that is up to 0.1 eV per atom above the lowest.", "The gap in r²SCAN+rVV10 is typically 20 to 30% too narrow, by our tests."], "caution": "The crystal's structure or ground state is in some doubt; see the notes after the results.", "values": {"sites": {"Sn": {"isomer_shift_mm_per_s": 1.03, "quadrupole_splitting_mm_per_s": -0.11, "Vzz_1e21_V_per_m2": 1.2, "asymmetry": 0.68, "Vzz_axis": "towards a neighbouring S"}}}, "structure": {"cell": {"a": 7.117, "b": 7.283, "c": 12.396, "beta": 124.71}, "sites": [["Ba", "4e", 0.2666, 0.0585, 0.7516], ["Ce", "2a", 0, 0, 0], ["Sn", "2d", 0.5, 0, 0.5], ["S", "4e", 0.1816, 0.0078, 0.2568], ["S", "4e", 0.2508, 0.6979, 0.0397], ["S", "4e", 0.3416, 0.2112, 0.0386]], "relaxed_in": "r²SCAN+rVV10", "starting_structure": "a calculated one from the Alexandria database"}, "ground_state": {"method": "r²SCAN+rVV10", "program": "dft", "energy_above_hull_meV_per_atom": 45, "magnetic_order": "none"}, "notes_on_the_results": {"notes": ["By Löwdin's projections, Sn's valence shell holds 1.11 s and 1.97 p electrons, of which the p orbital along the axis of Vzz holds 0.66 electrons, and the two across it 0.66 each on average. These counts move charge from anions to cations, so they compare only between sites with like neighbours, and to about 0.03 electron. In our tests an imbalance of under 0.2 electron followed the gradient poorly. In a few test crystals an s electron was worth about +3.6 mm/s of shift, and a p electron −0.4.", "The remaining notes are on the crystal's structure and ground state.", "Its Ce comes out tetravalent, with no moment, which is doubtful in a compound without N, O, F or Cl: in our tests Ce was trivalent in all 30 such compounds that had a gap and a measured structure, though most of their formulas ask for that. So the real crystal, if it exists, may have moments on Ce, and then a narrower gap or none, whatever the method's usual error."]}, "run_times": {"this_property": ["r²SCAN+rVV10 single point with electric field gradients (20 atoms, 72 k-points): 58 s on 16 vCPUs (Intel Xeon).", "r²SCAN+rVV10 single point (20 atoms, 72 k-points): 43 s on 16 vCPUs (Intel Xeon).", "Together these used 27 vCPU-minutes."]}}